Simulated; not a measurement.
{"formula": "PtCd2Ga", "space_group": "P6_3/mmc", "property": "Bader charges", "method": {"name": "r²SCAN, with Bader's analysis of the density", "program": "our DFT code", "known_error": "In our tests on over 100 crystals, our DFT code's and VASP's mean charges of an element differed by 0.01 e in the median, and by about 0.3 e at most, in perchlorates, where our DFT code's match a calculation with all the electrons."}, "notes": ["A Bader charge is not an oxidation state: in a salt it's usually smaller, and in an alloy it also counts how the atoms share the space.", "Our own script averages the atoms' charges, and gives any maximum of the density on a bond between two like atoms of a non-metal or metalloid to those atoms.", "Electrons between the atoms, as in an electride, count as an atom's unless the density has a maximum there.", "The values leave out spin–orbit coupling."], "values": {"mean_charges_e": {"Pt": -1.23, "Cd": 0.38, "Ga": 0.46}, "mean_basin_volumes_Å3": {"Pt": 22.5, "Cd": 18.1, "Ga": 15.4}}, "structure": {"cell": {"a": 4.386, "c": 8.903}, "sites": [["Pt", "2c", "1/3", "2/3", 0.25], ["Cd", "4f", "1/3", "2/3", 0.5765], ["Ga", "2b", 0, 0, 0.25]], "relaxed_in": "r²SCAN", "starting_structure": "a calculated one from the Alexandria database"}, "ground_state": {"method": "r²SCAN", "program": "our DFT code", "energy_above_hull_meV_per_atom": 0, "magnetic_order": "none"}, "run_times": {"this_property": ["Our DFT code, r²SCAN single point with Bader charges (8 atoms, 726 k-points): 16 s on 4 vCPUs (Intel Xeon)."]}}